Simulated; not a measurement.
{"formula": "BaCuScSe3", "space_group": "Cmcm", "property": "electric field gradients and quadrupole couplings", "method": {"name": "r²SCAN", "program": "dft", "known_error": "In our tests on 74 crystals, 83 quadrupole couplings of various elements lay typically 10% from the measured ones, and within 25% four times in five, though small ones can be far off."}, "notes": ["The gradients are for atoms at rest. Vzz is the tensor's principal value of largest size. A coupling is the size of eQVzz/h, for the isotope's tabulated quadrupole moment Q (Stone, IAEA, INDC(NDS)-0833, 2021). A site's number counts its element's sites in the structure's order.", "The remaining notes are on the crystal's structure and ground state.", "r²SCAN puts Cu's and Ag's filled d levels too high, so such a compound's gap is typically 0.6 to 1.1 eV too narrow, and can close."], "caution": "Some of these results are doubtful; see the notes after them.", "values": {"sites": {"Ba": {"Vzz_1e21_V_per_m2": -2.42, "asymmetry": 0.81, "isotope": "137Ba", "quadrupole_coupling_size_MHz": 13.8, "highest_NQR_line_MHz": 7.62}, "Cu": {"Vzz_1e21_V_per_m2": -0.57, "asymmetry": 0.55, "Vzz_axis": "along c", "isotope": "63Cu", "quadrupole_coupling_size_MHz": 3.02, "highest_NQR_line_MHz": 1.58}, "Sc": {"Vzz_1e21_V_per_m2": 0.77, "asymmetry": 0.41, "isotope": "45Sc", "quadrupole_coupling_size_MHz": 4.09, "highest_NQR_line_MHz": 0.861}, "Se1": {"Vzz_1e21_V_per_m2": 4.55, "asymmetry": 0.85}, "Se2": {"Vzz_1e21_V_per_m2": 6.01, "asymmetry": 0.48}}}, "structure": {"cell": {"a": 4.061, "b": 13.928, "c": 10.247}, "sites": [["Ba", "4c", 0, 0.2525, 0.25], ["Cu", "4c", 0, 0.5329, 0.25], ["Sc", "4a", 0, 0, 0], ["Se", "4c", 0, 0.9345, 0.25], ["Se", "8f", 0, 0.3709, 0.5532]], "relaxed_in": "r²SCAN", "starting_structure": "a calculated one from the Open Quantum Materials Database"}, "ground_state": {"method": "r²SCAN", "program": "dft", "energy_above_hull_meV_per_atom": 0, "magnetic_order": "none"}, "notes_on_the_results": {"notes": ["By Löwdin's projections, Cu's d orbitals hold 9.79 electrons, and dxy + dx²−y² − (dxz + dyz)/2 − dz² is +0.02, with z along the axis of Vzz. These counts move charge from anions to cations, so they compare only between sites with like neighbours, and to about 0.03 electron. A positive imbalance makes Vzz more positive, but uneven p orbitals, which aren't counted, often outweigh it.", "Where the asymmetry is near 1, Vzz's sign and axis say little.", "The remaining notes are on the crystal's structure and ground state.", "The crystal's relaxation began in space group Pnma with 24 atoms in the primitive cell, and ended within 0.03 Å of the higher symmetry of space group Cmcm."]}, "run_times": {"this_property": ["r²SCAN single point with electric field gradients (12 atoms, 144 k-points): 17 s on 4 vCPUs (AMD EPYC).", "r²SCAN single point (12 atoms, 144 k-points): 22 s on 4 vCPUs (AMD EPYC).", "Together these used 2.6 vCPU-minutes."]}}